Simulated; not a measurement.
{"fragment": "CoO(CH2CHCH2)", "formula": "CoC3H5O", "face": "Co(0001)", "about": "Part of a network of reactions for the thermal atomic layer deposition of Co on itself. The slab was cut from the crystal at rev-vdW-DF2's lattice (a = 2.478, c = 4.003 Å), and is 6.0 Å thick, with its lowest 50% of atoms held. It's a magnet in rev-vdW-DF2, with up to 1.7 μB on an atom, and the learned potentials that proposed its structures take no spin. In rev-vdW-DF2's tests of this slab with Cl, CO and an adatom, a finer k-mesh than the energies' moved an energy of adsorption by up to 0.02 eV (1.2%), a wider cell (where the site was the same) by 0.01 eV (0.7%), and more held layers by 0.02 eV (0.9%), where the percentages are of those energies' mean size. r²SCAN+rVV10 makes the clean slab a stronger magnet than rev-vdW-DF2 does (1.80 μB an atom against 1.67), and can stand apart on it: counted from CH₄ and H₂, it puts a C atom 0.67 eV higher, against at most 0.13 on the pure metals without spin.", "method": "Plane-wave PAW DFT. rev-vdW-DF2 made the structures and vibrations, from starts that learned potentials proposed, and r²SCAN+rVV10, optB88-vdW and RPBE are single points on those structures. optB88-vdW is close kin to rev-vdW-DF2, so their agreement shows little, and RPBE has no dispersion, so it binds large fragments too weakly. A star marks what is adsorbed. Each fragment is alone in its cell on a clean face, where a film that grows is crowded and rough. Energies are electronic, with no zero-point energy unless they say so. The slab is Co64, with its lowest 32 atoms held, in a cell of 0.85 nm² by 22.5 Å, with a dipole correction. Its k-mesh is 2×2 shifted for structures and 3×3 shifted for energies, which are extrapolated from a Gaussian smearing of 0.2 eV. Each energy had a search for lower electronic states. rev-vdW-DF2's also tested for a magnet, and the other methods have spin only where it found one. Free molecules and solids were relaxed in rev-vdW-DF2 too, in cells and meshes of their own, and each method has one cutoff for them and the slab. Atoms count as bonded within 1.22 times the sum of their covalent radii plus 0.1 Å, and hollows of different stacking aren't told apart. Wavenumbers are with the slab held still, so by the reduced mass the stretch of a bond to one of its atoms is too low, by up to about half where that atom is much the lighter.", "search": "The learned potential PET-MAD relaxed 112 starts, which were made by docking it at random sites. It then tried 96 changes to the lowest. Another learned potential relaxed 144 more starts. DFT relaxed 5 of the proposed structures.", "known_errors": ["Against 9 binding energies of H, O and small molecules on Ru, Rh and Ir, derived from measurements, the mean absolute error was 0.33 eV (29% of the mean size) in rev-vdW-DF2, 0.49 (43%) in r²SCAN+rVV10, 0.33 (29%) in optB88-vdW and 0.29 (25%) in RPBE. In rev-vdW-DF2, all of them were too strong. RPBE's error is mostly that of NH₃ and two alkanes, which it binds too weakly or not at all. In rev-vdW-DF2, 7 differences between them of over 0.2 eV (0.61 on average) were 25% off, and 100% had the right sign. So rev-vdW-DF2 missed our pass mark (0.2 eV and 25%, with differences under 50% off and 85% right in sign). Trends between faces are barely tested. No measured case had a halogen, a precursor or a large ligand, or was on Mo or a compound.", "In all 26 whole reactions that were checked against tabulated enthalpies (of metal halides, carbonyls and RuO₄), all four methods put the way from the gaseous precursor to the film too far uphill, by a mean 1.6 to 1.9 eV a molecule (47% to 57% of the mean size). Their spread doesn't show this error, and how it's shared among the steps is unknown.", "A random 75 early fragments were searched again, about three times as hard and from another seed. In rev-vdW-DF2 that found a state over 0.1 eV lower (3% of a mean formation energy) in 6 of them, by at most 0.8 eV. The larger ones among them had had about 50 to 65 starts on PET-MAD, where later ones have 112."], "first_starts_that_became_something_else_on_PET-MAD": {"Co(CH2CH)(CH)* + H* + O*": 2, "CoO(CH2CHCH)* + H*": 1, "CoO(CH2CH)(CH2)*": 1, "CoO(CH2CH)(CH)* + H*": 1}, "formation_energy_eV": {"reaction": "Co(solid) + 3 CH4(g) + H2O(g) → CoO(CH2CHCH2)* + 4.5 H2(g)", "rev-vdW-DF2": 2.57, "r²SCAN+rVV10": 2.53, "optB88-vdW": 2.53, "RPBE": 4.23, "range": "1.70 eV, 57% of their mean size (0.04 eV without RPBE)", "signs": "agree"}, "in_rev-vdW-DF2": {"bonded": "Co to 3 Co; C to 3 Co; O to 3 Co", "bonds_to_the_slab_Å": {"Co1–Co(s)": [2.29, 2.32, 2.66], "C2–Co(s)": [2.13, 2.15, 2.17], "O10–Co(s)": [1.92, 1.95, 1.99]}, "own_bonds_Å": {"Co1–C5": 2.19, "C2–C5": 1.48, "Co1–C7": 1.96, "C5–C7": 1.42, "Co1–O10": 1.86}, "bader_charge_e": -1.01, "bader_charges_e": {"Co1": 0.5, "C2": -0.34, "C5": -0.12, "C7": -0.18, "O10": -1.02}, "work_function_eV": {"clean": 5.21, "with_it": 4.28}, "d_band_centre_of_the_bonded_atoms_when_clean_eV": -1.39, "moment_of_the_cell_μB": {"clean": 106.89, "with_it": 107.73}, "largest_move_of_a_slab_atom_Å": 0.2, "wavenumbers_cm-1": "76 111 138 169 202 210 276 306 362 402 458 472 511 640 655 822 879 906 1003 1085 1162 1195 1263 1348 1427 2546 2653 2990 3037 3077", "poses_and_their_eV_above_it_on_the_structures_mesh": [["Co to 3 Co; C to 3 Co; O to 3 Co", 0.0], ["Co to 4 Co; C to 3 Co; O to 3 Co", 0.04], ["Co to 3 Co; C to 3 Co; C to 1 Co; O to 3 Co", 0.07], ["Co to 3 Co; C to 1 Co; C to 3 Co; O to 3 Co", 0.07], ["Co to 4 Co; C to 3 Co; C to 1 Co; O to 3 Co", 0.12]], "structure_Å": "Co1 0.00 0.00 1.86; C2 -1.78 -2.59 1.68; H3 -2.75 -3.09 1.97; H4 -0.96 -3.36 1.86; C5 -1.52 -1.42 2.54; H6 -2.40 -0.84 2.85; C7 -0.33 -1.28 3.30; H8 -0.35 -0.66 4.21; H9 0.41 -2.09 3.30; O10 0.60 1.67 1.30; Co(s) -1.77 -1.07 0.19; Co(s) 0.72 -1.14 0.01; Co(s) -0.69 1.12 -0.05; Co(s) -3.07 -3.20 0.04; Co(s) -0.57 -3.25 0.02; Co(s) 1.94 1.03 0.09; Co(s) 0.65 3.24 0.08"}, "run_times": ["a search for a fragment's poses with the learned potential PET-MAD (74 atoms): 637 s on 16 vCPUs (Intel Xeon).", "relaxations with a learned potential, and not DFT (74 atoms): 26 s on one shared H100.", "rev-vdW-DF2 relaxation of a slab, 6 runs (64 to 74 atoms): 82 to 629 s each on 16 vCPUs (AMD EPYC, Intel Xeon).", "rev-vdW-DF2 single point on a slab, with a search for lower electronic states, 4 runs (64 to 74 atoms): 138 to 512 s each on 16 vCPUs (AMD EPYC, Intel Xeon).", "r²SCAN+rVV10 single point on a slab, with a search for lower electronic states, 2 runs (64 to 74 atoms): 241 to 1,336 s each on 16 vCPUs (AMD EPYC, Intel Xeon).", "optB88-vdW single point on a slab, with a search for lower electronic states, 2 runs (64 to 74 atoms): 225 to 277 s each on 16 vCPUs (AMD EPYC, Intel Xeon).", "RPBE single point on a slab, with a search for lower electronic states, 2 runs (64 to 74 atoms): 124 to 258 s each on 16 vCPUs (AMD EPYC, Intel Xeon).", "rev-vdW-DF2 force constants of an adsorbate by finite differences in the DFT code, 2 runs (74 atoms): 688 to 816 s each on 16 vCPUs (AMD EPYC)."]}